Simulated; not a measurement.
{"formula": "Ag2Au5Al", "space_group": "Pbam", "property": "Mössbauer parameters", "of": {"nucleus": "197Au"}, "method": {"name": "r²SCAN", "program": "dft", "known_error": "Those of linear gold(I) were 11 to 38% too small, and those of square-planar gold(III) up to 1.9 mm/s off, most of all where the measured one is near zero."}, "notes": ["Spin–orbit coupling is left out, which can move the gradients at and beside Au. In our tests it moved some heavy elements' by next to nothing, and Bi's in Bi₂Se₃ by over half."], "caution": "Some of these results are doubtful; see the notes after them.", "values": {"sites": {"Au1": {"isomer_shift_mm_per_s": null, "quadrupole_splitting_mm_per_s": -0.93, "Vzz_1e21_V_per_m2": -8.0, "asymmetry": 0.78, "Vzz_axis": "along c"}, "Au2": {"isomer_shift_mm_per_s": null, "quadrupole_splitting_mm_per_s": -0.71, "Vzz_1e21_V_per_m2": -6.7, "asymmetry": 0.06, "Vzz_axis": "at 89° to its shortest bond (to Al)"}, "Au3": {"isomer_shift_mm_per_s": null, "quadrupole_splitting_mm_per_s": 0.87, "Vzz_1e21_V_per_m2": 8.03, "asymmetry": 0.32, "Vzz_axis": "towards a neighbouring Al"}}}, "structure": {"cell": {"a": 5.638, "b": 11.279, "c": 4.325}, "sites": [["Ag", "4g", 0.1851, 0.1444, 0], ["Au", "2b", 0, 0, 0.5], ["Au", "4g", 0.1922, 0.4015, 0], ["Au", "4h", 0.0364, 0.7322, 0.5], ["Al", "2d", 0, 0.5, 0.5]], "relaxed_in": "r²SCAN", "starting_structure": "a calculated one from the Alexandria database"}, "ground_state": {"method": "r²SCAN", "program": "dft", "energy_above_hull_meV_per_atom": 20, "magnetic_order": "none"}, "notes_on_the_results": {"notes": ["The parameters are for atoms at rest. Velocities are for the γ ray of 77.3 keV. The splitting has the sign of eQVzz, for the ground level's tabulated quadrupole moment Q of +547 mb (Stone, IAEA, INDC(NDS)-0833, 2021). A site's number counts its element's sites in the structure's order.", "At Au1 the isomer shift comes out as +0.96 mm/s.", "At Au1, a coarser mesh of k-points changes the quadrupole splitting by 0.09 mm/s.", "At Au2 the isomer shift comes out as +1.24 mm/s.", "At Au2, a coarser mesh of k-points changes the quadrupole splitting by 0.04 mm/s.", "At Au3 the isomer shift comes out as +0.89 mm/s.", "At Au3, a coarser mesh of k-points changes the quadrupole splitting by 0.05 mm/s.", "By Löwdin's projections in the DFT code, Au1's d orbitals hold 9.75 electrons, and dxy + dx²−y² − (dxz + dyz)/2 − dz² is −0.03, with z along the axis of Vzz; Au2's d orbitals hold 9.72 electrons, and dxy + dx²−y² − (dxz + dyz)/2 − dz² is −0.04, with z along the axis of Vzz; Au3's d orbitals hold 9.75 electrons, and dxy + dx²−y² − (dxz + dyz)/2 − dz² is +0.05, with z along the axis of Vzz. These counts move charge from anions to cations, so they compare only between sites with like neighbours, and to about 0.03 electron. A positive imbalance makes Vzz more positive, but uneven p orbitals, which aren't counted, often outweigh it.", "The isomer shift is against a source in Pt, from the density at the nucleus by a straight line that is fitted to the measured shifts of 12 sites. It misses those by nearly a fifth of their range, so the shift isn't given as a value."]}, "run_times": {"this_property": ["r²SCAN single point with electric field gradients (16 atoms, 640 k-points): 82 s on 4 vCPUs (Intel Xeon).", "r²SCAN single point with electric field gradients on a coarser k-mesh as a check (16 atoms, 336 k-points): 2.0 min on 4 vCPUs (Intel Xeon).", "r²SCAN single point (16 atoms, 336 k-points): 26 s on 16 vCPUs (AMD EPYC).", "Together these used 20 vCPU-minutes."]}}